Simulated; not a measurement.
{"formula": "PbZn(SeO4)2", "space_group": "R-3", "property": "spin–orbit splittings at the band edges", "method": {"name": "r²SCAN with spin–orbit coupling", "program": "dft", "known_error": "In our tests on 11 semiconductors with no atom heavier than tellurium, r²SCAN's split-off energies were typically 5% under the measured ones (in Carrier and Wei, arXiv:cond-mat/0403409), while its gaps are usually too narrow, and its spin splittings have had only one test against measurement (Sakano et al., arXiv:1205.3005)."}, "notes": ["The bands, and so the gap, were made self-consistent with spin–orbit coupling, with no atom moved.", "The crystal has an inversion, which with time reversal keeps every level twofold, so no band's spins are split.", "Coordinates of k are in the reciprocal axes of the conventional cell.", "The remaining notes are on the crystal's structure and ground state.", "The gap in r²SCAN is typically 20 to 30% too narrow, by our tests.", "With spin–orbit coupling a gap in r²SCAN is usually too narrow, so it needn't be nearer the real one than the gap without."], "structure": {"cell": {"a": 4.966, "c": 21.829}, "sites": [["Pb", "3a", 0, 0, 0], ["Zn", "3b", 0, 0, 0.5], ["Se", "6c", 0, 0, 0.2449], ["O", "6c", 0, 0, 0.3207], ["O", "18f", 0.003, 0.3203, 0.2238]], "relaxed_in": "r²SCAN", "starting_structure": "a calculated one from the Alexandria database"}, "values": {"r²SCAN_gap_without_the_coupling_eV": 3.94, "r²SCAN_gap_with_the_coupling_eV": 3.68, "valence_top_at": "near k = (0.35, −0.06, 1.04)", "conduction_bottom_at": "zone-boundary point k = (0, 0, 1.5)", "valence_spin_splitting_meV": 0, "valence_spin_splitting_coefficient_α_eV_Å": 0, "conduction_spin_splitting_meV": 0, "conduction_spin_splitting_coefficient_α_eV_Å": 0}, "ground_state": {"method": "r²SCAN", "program": "dft", "energy_above_hull_meV_per_atom": 40, "magnetic_order": "none"}, "notes_on_the_results": {"notes": ["Without the coupling, neither edge is a threefold level that lies clear of the other bands, so no split-off energy is given."]}, "run_times": {"this_property": ["r²SCAN+SOC single point with band energies (12 atoms, 81 k-points, with a search for the band edges over many further k-points): 18 s on 16 vCPUs (Intel Xeon)."]}}